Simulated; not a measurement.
{"formula": "Fr5KH6", "space_group": "C2/m", "property": "electric field gradients and quadrupole couplings", "method": {"name": "r²SCAN+rVV10", "program": "dft", "known_error": "In our tests on 74 crystals, 83 quadrupole couplings of various elements lay typically 10% from the measured ones, and within 25% four times in five, though small ones can be far off."}, "notes": ["The gradients are for atoms at rest. Vzz is the tensor's principal value of largest size. A coupling is the size of eQVzz/h, for the isotope's tabulated quadrupole moment Q (Stone, IAEA, INDC(NDS)-0833, 2021). A site's number counts its element's sites in the structure's order.", "We haven't compared a gradient at Fr1, Fr2 and Fr3 with measurement, so the known error doesn't cover it.", "Our tests had no ²H.", "The values leave out spin–orbit coupling.", "The remaining notes are on the crystal's structure and ground state.", "Nearly all the compounds of Fr from which the hull is built are copies of like elements' compounds, so a missing competing phase is likelier than usual.", "The gap in r²SCAN+rVV10 is typically 20 to 30% too narrow, by our tests."], "values": {"sites": {"Fr1": {"Vzz_1e21_V_per_m2": -18.5, "asymmetry": 0.29}, "Fr2": {"Vzz_1e21_V_per_m2": -9.81, "asymmetry": 0.6}, "Fr3": {"Vzz_1e21_V_per_m2": 11.0, "asymmetry": 0.07}, "K": {"Vzz_1e21_V_per_m2": 0.26, "asymmetry": 0.49, "Vzz_axis": "at 77° to the line to its nearest atom, an H", "isotope": "39K", "quadrupole_coupling_size_MHz": 0.385, "highest_NQR_line_MHz": 0.2}, "H1": {"Vzz_1e21_V_per_m2": -0.019, "asymmetry": 0.2, "isotope": "2H", "quadrupole_coupling_size_MHz": 0.0013, "highest_NQR_line_MHz": 0.0011}, "H2": {"Vzz_1e21_V_per_m2": -0.017, "asymmetry": 0.16, "isotope": "2H", "quadrupole_coupling_size_MHz": 0.0011, "highest_NQR_line_MHz": 0.0009}}}, "structure": {"cell": {"a": 7.706, "b": 13.326, "c": 7.683, "beta": 109.56}, "sites": [["Fr", "2a", 0, 0, 0], ["Fr", "4g", 0, 0.3301, 0], ["Fr", "4h", 0, 0.1664, 0.5], ["K", "2d", 0, 0.5, 0.5], ["H", "4i", 0.2709, 0, 0.7418], ["H", "8j", 0.2327, 0.3455, 0.7354]], "relaxed_in": "r²SCAN+rVV10", "starting_structure": "a guess, made by putting other elements into another crystal's structure, with its cell estimated from like compounds, by learned potentials and a fit to DFT's volumes"}, "ground_state": {"method": "r²SCAN+rVV10", "program": "dft", "energy_above_hull_meV_per_atom": 13, "magnetic_order": "none"}, "run_times": {"this_property": ["r²SCAN+rVV10 single point with electric field gradients (12 atoms, 5×5×5 k-mesh): 16 s on 16 vCPUs (Intel Xeon)."]}}